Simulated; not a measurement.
{"formula": "SeS2", "space_group": "P1", "property": "surface energy and band edges", "of": {"face": "(1 0 0)", "terminations": ["S, with S at 0.62 Å and S at 0.77 Å beneath it as cut", "S, with 2 Se at 0.66 Å beneath it as cut"]}, "method": {"name": "r²SCAN+rVV10 on a slab, with HSE06 for the band edges that are marked so", "program": "dft", "known_error": "In our tests on ten faces, ionisation energies were on average 0.4 eV off in HSE06 and 0.8 in r²SCAN, and up to 1.1 and 1.7 too low (MgO), and seven faces' affinities 0.3 and 0.4 eV off on average, and up to 0.9 and 1.2; the surface energy is untested."}, "notes": ["Layers, chains or molecules can stay where the learned potential left them, with forces under the limit, so the outer atoms' moves are unsure.", "The cut breaks no bond between nearest neighbours.", "The slab's two sides differ, so its energy and stress are their means, and any pair of numbers is in the order of the terminations.", "The slab is bare and stoichiometric. A learned potential (PET-OMat) chose its cut and starting positions, from which r²SCAN+rVV10 relaxed it, with its middle held. A reconstruction may have been missed.", "The remaining notes are on the crystal's structure and ground state.", "The gap in r²SCAN+rVV10 is typically 20 to 30% too narrow, by our tests."], "values": {"mean_surface_energy_J_per_m2": 0.11, "ionisation_energy_eV": [5.79, 5.78], "electron_affinity_eV": [4.06, 4.04], "ionisation_energy_hse06_eV": [6.2, 6.14], "electron_affinity_hse06_eV": [3.76, 3.7], "mean_tensile_surface_stress_averaged_over_directions_N_per_m": 0.1, "outer_atoms_move_out_from_slab_middle_A": [{"S": -0.03}, {"S": 0.05}]}, "structure": {"cell": {"a": 4.532, "b": 6.285, "c": 6.257, "alpha": 78.89, "beta": 88.56, "gamma": 69.65}, "sites": [["Se", "1a", 0, 0, 0], ["Se", "1a", 0.0176, 0.0066, 0.3744], ["S", "1a", 0.1636, 0.3077, 0.3815], ["S", "1a", 0.5703, 0.2996, 0.8747], ["S", "1a", 0.7155, 0.5695, 0.7451], ["S", "1a", 0.752, 0.5701, 0.4123]], "relaxed_in": "r²SCAN+rVV10", "starting_structure": "a calculated one from the Alexandria database", "slab": {"atoms": 36, "thickness_A": 25.5, "surface_cell": {"a": 6.28, "b": 6.26, "gamma": 78.9}}}, "ground_state": {"method": "r²SCAN+rVV10", "program": "dft", "energy_above_hull_meV_per_atom": 45, "magnetic_order": "none"}, "run_times": {"this_property": ["The learned potential PET-OMat, first guess at the structure, which DFT may not use (6 atoms): 9 s on 4 vCPUs (Intel Xeon).", "The learned potential PET-OMat, screening and relaxations of candidate slabs, 4 runs (at most 128 atoms): from 53 s (1 face) to 5.6 min (13 faces) on 16 vCPUs, summing to 8.4 min.", "r²SCAN+rVV10 single point, 11 runs: from 9 s (12 atoms, 63 k-points) to 4.6 min (84 atoms, 36 k-points, cell with vacuum) on 16 vCPUs (AMD EPYC), summing to 11 min.", "r²SCAN+rVV10 single point, 4 runs: from 10 s (24 atoms, 4 k-points, cell with vacuum) to 14 s (6 atoms, 96 k-points) on 4 vCPUs (AMD EPYC), summing to 49 s.", "r²SCAN+rVV10 relaxation in a fixed cell, 4 runs (cell with vacuum): from 41 s (24 atoms, 9 k-points, 10 steps) to 2.8 min (84 atoms, 4 k-points, 12 steps) on 16 vCPUs (AMD EPYC), summing to 7.7 min.", "r²SCAN+rVV10 single point with band energies, 2 runs (cell with vacuum): 49 s (36 atoms, 16 k-points, bands at 20 k-points) and 2.3 min (84 atoms, 9 k-points, bands at 14 k-points) on 16 vCPUs (AMD EPYC).", "r²SCAN+rVV10 single point with band energies, 2 runs (6 atoms, bands at 1 k-point): 10 s (60 k-points) and 10 s (48 k-points) on 4 vCPUs (AMD EPYC).", "HSE06 single point with band energies (6 atoms, 60 k-points, bands at 6 k-points): 29 s on 16 vCPUs (AMD EPYC).", "HSE06 single point (24 atoms, 4 k-points, cell with vacuum): 86 s on 16 vCPUs (AMD EPYC).", "Together these used 8.7 vCPU-hours.", "These runs were for 4 cuts of its faces together."]}}